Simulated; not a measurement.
{"formula": "DyFeO3", "space_group": "Pnma", "property": "magnetic ordering temperature, exchange couplings and magnons", "method": {"name": "r²SCAN linear response, with a classical Monte Carlo", "program": "Our DFT code and UppASD 6.0.2", "known_error": "On insulators it came within a fifth of the measured ordering temperature for 10 of 16 in our first test, but within a quarter for only 3 of 11 in a second, where it gave 0.5 to 5 times the measured one."}, "notes": ["The spins are turned slightly, with all the electrons free to relax, and the energy is mapped on E = −Σ J e·e over pairs of unit vectors, so a positive J favours parallel spins.", "The magnons are from linear spin-wave theory without anisotropy.", "The response is on a k-mesh of 96 points, with 212 empty bands and a smearing of 0.05 eV.", "The response leaves out the U with which the crystal was relaxed.", "The Curie–Weiss temperature is much rougher than an ordering temperature, and can have the wrong sign where couplings compete.", "A coupling's neighbours are the number of such pairs that an atom of its first site has, on average.", "With the same couplings, quantum spins S would have mean-field and Curie–Weiss temperatures (S + 1)/S times as large as these classical ones.", "For Cr, Mn, Fe and Ni, r²SCAN's couplings are about 1.1 to 1.7 times too strong (judging by Alaei et al., arXiv:2504.15764). Classical spins order too low, which partly hides that in the temperature.", "The remaining notes are on the crystal's structure and ground state.", "Dy is calculated as trivalent, with its 4f electrons held in the core, so their moment and levels are left out. Its PAW file is pslibrary's, regenerated with an added f projector that was set by agreement with VASP.", "In our tests on oxides, the gap in r²SCAN with a U missed measured ones by 0.5 eV on average, and was about as often too wide as too narrow.", "r²SCAN+U can choose the wrong magnetic order, or give one to a crystal that really has none."], "values": {"neel_temperature_without_4f_moments_K": 613, "mean_field_temperature_without_4f_moments_K": 834, "curie_weiss_temperature_without_4f_moments_K": -779, "model_keeps_the_order": true, "magnon_bandwidth_meV": 96, "fastest_magnon_speed_km_per_s": 33, "mean_spins_with_what_they_induce_μB": {"Fe": 4.73}, "chief_couplings": [{"pair": "Fe–Fe", "distance_Å": 3.81, "neighbours": 2, "spins": "opposed", "J_meV": -32.0}, {"pair": "Fe–Fe", "distance_Å": 3.85, "neighbours": 4, "spins": "opposed", "J_meV": -35.6}, {"pair": "Fe–Fe", "distance_Å": 7.69, "neighbours": 4, "spins": "parallel", "J_meV": 1.3}]}, "structure": {"cell": {"a": 5.599, "b": 7.617, "c": 5.272}, "sites": [["Dy", "4c", 0.0696, 0.25, 0.4803], ["Fe", "4a", 0, 0, 0], ["O", "4c", 0.4597, 0.25, 0.6132], ["O", "8d", 0.1956, 0.5581, 0.6928]], "relaxed_in": "r²SCAN+U (U = 2.5 eV on Fe)", "starting_structure": "a measured one from the Crystallography Open Database"}, "measured": ["The measured magnetic order of its Dy atoms is antiferromagnetic, in a non-collinear pattern, at 1.5 K, by neutron diffraction, on a single crystal (Wang et al., arXiv:1603.07878, 2016). The calculation holds the 4f electrons of Dy in the core, and so leaves out their moments.", "The measured magnetic order of its Fe atoms is antiferromagnetic, in a mainly G-type pattern, at 10 K, by neutron diffraction, on a single crystal (Wang et al., arXiv:1603.07878, 2016).", "The measured Néel temperature of its Fe atoms is about 645 K (quoted by Zhao et al., arXiv:1406.2194, 2014).", "A real order can be non-collinear, or repeat over a longer distance than any of the few arrangements that are calculated."], "ground_state": {"method": "r²SCAN+U", "program": "our DFT code", "energy_above_hull_meV_per_atom": 0, "magnetic_order_without_4f_moments": "antiferromagnetic"}, "notes_on_the_results": {"notes": ["In this calculation it is an insulator. The 4f spins of Dy are left out, since those electrons are held in the core. So these results are for the other spins alone. In the real crystal the 4f spins couple to those, which can change the order, its temperature and its magnons, most where the other spins' own couplings are weak.", "All of one atom's couplings add up to: Fe +216 meV. In such a sum each counts as positive where it favours this order. The model fades them out between 7 and 14 Å, and each sum is of the faded ones, though the chief couplings are given whole. In the model, parallel spins lie 209 meV per spin above this order, with the structure held.", "In the model this order is stable against every small turn, so no spiral, canting or other order lies lower."]}, "run_times": {"this_property": ["Our DFT code, r²SCAN single point (20 atoms, 72 k-points, spin-polarised, light settings): 9 s on 16 vCPUs (AMD EPYC).", "Our DFT code, r²SCAN single point with exchange couplings (20 atoms, 96 k-points, spin-polarised): 5.0 min on 16 vCPUs (AMD EPYC).", "UppASD, classical Heisenberg Monte Carlo temperature scan with the model's ground state and spin waves (4 spins and 396 couplings per cell, supercells of some thousands of spins): 16 s on 16 vCPUs (Intel Xeon).", "Together these used 86 vCPU-minutes."]}}